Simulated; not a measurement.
{"formula": "Li3AlF6", "space_group": "Pna2_1", "property": "phonon spectrum", "method": {"name": "harmonic phonons by finite displacements in r²SCAN", "program": "The DFT code for the forces and phonopy 4.13 for the interpolation, with our own scripts for the force constants and sums", "known_error": "In our tests of r²SCAN on insulators without moments, the highest optical frequency at Γ, without any longitudinal shift, was typically 1.3% from the measured one (91 crystals) and the entropy at 298 K 1.2% (62), with nine in ten within about 6 and 4%, but one soft polar mode was 30% too low."}, "notes": ["The force constants are from frozen waves at 8 distinct wavevectors, on a superlattice that is at least 9 Å across.", "The LO–TO splitting is from Born charges and ε∞ found by perturbation theory with r²SCAN.", "The optical frequencies at Γ are without the shift of the longitudinal modes.", "On a superlattice under 10 Å across the displacements may be off by 5% or more, since it has few of the long waves on which they rest.", "The sums over the modes are given whether or not the crystal survives to each temperature, and leave out anharmonicity and thermal expansion.", "An instability between the calculated wavevectors could be missed, as could a weak one to a uniform strain.", "The Debye temperature is that of a Debye spectrum with the same mean frequency, and can lie far from the usual one, which rests on the sound waves.", "The dispersion's lines are in the reciprocal axes of the conventional cell, and run from Γ up to the wave that doubles the primitive cell. A point with * is interpolated, which is least sure for the lowest branches, and can make a real mode imaginary. At ζ = 0 the longitudinal modes have their shift for that direction. On a superlattice under 10 Å across, a low mode with * can be off by half or more, as one was in our test of HfVGe. Only the lowest and the highest modes are listed, and … stands for the rest.", "Wavevectors q are in the reciprocal axes of the conventional cell.", "The remaining notes are on the crystal's structure and ground state.", "The gap of a halide in r²SCAN is typically 25 to 35% too narrow, by our tests."], "structure": {"cell": {"a": 9.433, "b": 8.188, "c": 4.853}, "sites": [["Li", "4a", 0.1041, 0.0474, 0], ["Li", "4a", 0.1253, 0.6452, 0.4892], ["Li", "4a", 0.1464, 0.4517, 0.994], ["Al", "4a", 0.1285, 0.2597, 0.496], ["F", "4a", 0.0127, 0.4101, 0.6645], ["F", "4a", 0.0241, 0.257, 0.1847], ["F", "4a", 0.0279, 0.0971, 0.6445], ["F", "4a", 0.2255, 0.4334, 0.356], ["F", "4a", 0.237, 0.2659, 0.8009], ["F", "4a", 0.2458, 0.1173, 0.3221]], "relaxed_in": "r²SCAN", "starting_structure": "a calculated one from the Materials Project"}, "values": {"has_imaginary_modes": false, "highest_frequency_cm-1": 737, "optical_frequencies_at_gamma_cm-1": [85, 86, 98, 101, 108, 112, 122, 132, 138, 142, 147, 150, 160, 174, 176, 176, 183, 187, 190, 194, 206, 208, 211, 214, 217, 221, 224, 228, 235, 242, 246, 253, 253, 255, 257, 266, 272, 276, 278, 281, 281, 284, 290, 292, 298, 301, 303, 304, 308, 313, 316, 320, 320, 321, 329, 335, 338, 349, 349, 351, 360, 362, 363, 364, 365, 371, 373, 374, 378, 383, 385, 387, 389, 391, 401, 407, 410, 413, 416, 419, 422, 423, 429, 429, 435, 445, 446, 450, 459, 463, 464, 466, 475, 481, 486, 488, 499, 509, 509, 520, 547, 560, 570, 574, 585, 588, 597, 604, 616, 617, 617, 621, 627, 641, 687, 693, 694], "highest_longitudinal_frequency_at_gamma_cm-1": 737, "frequencies_at_zone_boundary_cm-1": {"q = (1/2, 0, 0)": [56, 56, 60, 60, 87, 87, 109, 109, 121, 121, 126, 126, 140, 140, 156, 156, 171, 171, 181, 181, 185, 185, 197, 197, 212, 212, 217, 217, 222, 222, 236, 236, 247, 247, 254, 254, 261, 261, 267, 267, 276, 276, 287, 287, 288, 288, 295, 295, 300, 300, 308, 308, 313, 313, 323, 323, 329, 329, 341, 341, 350, 350, 357, 357, 364, 364, 366, 366, 371, 371, 382, 382, 385, 385, 391, 391, 397, 397, 410, 410, 414, 414, 424, 424, 432, 432, 437, 437, 446, 446, 453, 453, 462, 462, 465, 465, 494, 494, 502, 502, 507, 507, 532, 532, 567, 567, 577, 577, 591, 591, 620, 620, 628, 628, 652, 652, 664, 664, 722, 722], "q = (0, 1/2, 0)": [68, 68, 78, 78, 101, 101, 117, 117, 123, 123, 126, 126, 137, 137, 143, 143, 167, 167, 172, 172, 184, 184, 197, 197, 210, 210, 219, 219, 224, 224, 238, 238, 250, 250, 250, 250, 259, 259, 272, 272, 278, 278, 282, 282, 289, 289, 291, 291, 303, 303, 309, 309, 314, 314, 327, 327, 332, 332, 338, 338, 344, 344, 354, 354, 363, 363, 367, 367, 372, 372, 374, 374, 389, 389, 395, 395, 407, 407, 413, 413, 416, 416, 422, 422, 424, 424, 446, 446, 450, 450, 452, 452, 468, 468, 472, 472, 479, 479, 499, 499, 520, 520, 541, 541, 572, 572, 578, 578, 600, 600, 608, 608, 621, 621, 624, 624, 688, 688, 709, 709], "q = (1/2, 1/2, 0)": [80, 80, 85, 85, 91, 91, 104, 104, 128, 128, 134, 134, 139, 139, 146, 146, 153, 153, 169, 169, 187, 187, 198, 198, 215, 215, 219, 219, 227, 227, 234, 234, 242, 242, 254, 254, 265, 265, 267, 267, 278, 278, 281, 281, 288, 288, 289, 289, 308, 308, 311, 311, 315, 315, 323, 323, 328, 328, 331, 331, 351, 351, 354, 354, 367, 367, 368, 368, 374, 374, 376, 376, 383, 383, 397, 397, 406, 406, 408, 408, 417, 417, 420, 420, 424, 424, 436, 436, 448, 448, 454, 454, 471, 471, 478, 478, 483, 483, 498, 498, 521, 521, 525, 525, 579, 579, 590, 590, 591, 591, 610, 610, 620, 620, 623, 623, 693, 693, 702, 702], "q = (0, 0, 1/2)": [98, 98, 114, 114, 122, 122, 132, 132, 139, 139, 140, 140, 150, 150, 152, 152, 160, 160, 170, 170, 183, 183, 189, 189, 207, 207, 222, 222, 227, 227, 232, 232, 240, 240, 248, 248, 260, 260, 264, 264, 269, 269, 277, 277, 284, 284, 286, 286, 298, 298, 301, 301, 304, 304, 316, 316, 324, 324, 327, 327, 337, 337, 340, 340, 350, 350, 356, 356, 360, 360, 366, 366, 379, 379, 380, 380, 395, 395, 400, 400, 413, 413, 424, 424, 435, 435, 453, 453, 464, 464, 467, 467, 481, 481, 489, 489, 496, 496, 506, 506, 520, 520, 547, 547, 560, 560, 586, 586, 601, 601, 613, 613, 631, 631, 641, 641, 664, 664, 706, 706], "q = (0, 1/2, 1/2)": [101, 101, 116, 116, 119, 119, 135, 135, 141, 141, 144, 144, 148, 148, 157, 157, 162, 162, 166, 166, 187, 187, 194, 194, 204, 204, 222, 222, 227, 227, 231, 231, 246, 246, 253, 253, 255, 255, 261, 261, 269, 269, 276, 276, 277, 277, 287, 287, 290, 290, 300, 300, 305, 305, 308, 308, 319, 319, 328, 328, 330, 330, 340, 340, 354, 354, 361, 361, 364, 364, 368, 368, 386, 386, 388, 388, 393, 393, 402, 402, 410, 410, 424, 424, 437, 437, 442, 442, 463, 463, 467, 467, 485, 485, 488, 488, 494, 494, 502, 502, 528, 528, 557, 557, 562, 562, 584, 584, 600, 600, 618, 618, 625, 625, 637, 637, 654, 654, 710, 710], "q = (1/2, 1/2, 1/2)": [109, 109, 114, 114, 125, 125, 133, 133, 136, 136, 139, 139, 148, 148, 150, 150, 161, 161, 167, 167, 191, 191, 196, 196, 213, 213, 219, 219, 230, 230, 232, 232, 235, 235, 246, 246, 257, 257, 260, 260, 270, 270, 275, 275, 281, 281, 292, 292, 298, 298, 300, 300, 307, 307, 313, 313, 319, 319, 321, 321, 329, 329, 331, 331, 349, 349, 357, 357, 366, 366, 373, 373, 387, 387, 392, 392, 393, 393, 403, 403, 422, 422, 423, 423, 437, 437, 438, 438, 455, 455, 464, 464, 480, 480, 488, 488, 495, 495, 516, 516, 534, 534, 540, 540, 575, 575, 576, 576, 602, 602, 606, 606, 630, 630, 633, 633, 684, 684, 690, 690], "q = (1/2, 0, 1/2)": [114, 114, 114, 114, 121, 121, 121, 121, 137, 137, 137, 137, 151, 151, 151, 151, 161, 161, 161, 161, 188, 188, 188, 188, 218, 218, 218, 218, 233, 233, 233, 233, 241, 241, 241, 241, 260, 260, 260, 260, 273, 273, 273, 273, 288, 288, 288, 288, 303, 303, 303, 303, 312, 312, 312, 312, 320, 320, 320, 320, 333, 333, 333, 333, 356, 356, 356, 356, 368, 368, 368, 368, 376, 376, 376, 376, 399, 399, 399, 399, 419, 419, 419, 419, 440, 440, 440, 440, 468, 468, 468, 468, 489, 489, 489, 489, 500, 500, 500, 500, 528, 528, 528, 528, 575, 575, 575, 575, 608, 608, 608, 608, 636, 636, 636, 636, 685, 685, 685, 685]}, "dispersion_cm-1": {"(ζ, 0, 0)": {"ζ = 0": [0, 0, 0, 85, 86, 98, 101, 108, 112, 122, 136, 138, 142, 147, 150, 161, 173, "…", 641, 687, 693, 694, 732], "ζ = 1/4*": [29, 31, 51, 80, 81, 88, 104, 113, 115, 125, 131, 135, 142, 142, 148, 164, "…", 644, 673, 681, 710, 729], "ζ = 1/2": [56, 56, 60, 60, 87, 87, 109, 109, 121, 121, 126, 126, 140, 140, 156, 156, 171, 171, 181, 181, 185, 185, 197, 197, 212, 212, 217, 217, 223, 223, "…", 620, 620, 628, 628, 652, 652, 664, 664, 722, 722]}, "(0, ζ, 0)": {"ζ = 0": [0, 0, 0, 85, 88, 98, 101, 108, 112, 122, 132, 138, 142, 147, 152, 160, 174, "…", 641, 684, 687, 693, 725], "ζ = 1/4*": [36, 40, 66, 88, 94, 99, 102, 105, 115, 117, 133, 139, 140, 142, 155, "…", 635, 686, 691, 695, 721], "ζ = 1/2": [68, 68, 78, 78, 101, 101, 117, 117, 123, 123, 126, 126, 137, 137, 143, 143, 167, 167, 172, 172, 184, 184, 197, 197, 210, 210, 219, 219, 224, 224, "…", 608, 608, 621, 621, 624, 624, 688, 688, 709, 709]}, "(0, 0, ζ)": {"ζ = 0": [0, 0, 0, 86, 86, 98, 101, 108, 116, 122, 132, 138, 142, 147, 150, 160, 173, "…", 641, 687, 693, 694, 737], "ζ = 1/4*": [55, 66, 95, 100, 113, 113, 115, 122, 128, 132, 140, 147, 148, 149, 154, "…", 669, 671, 674, 677, 728], "ζ = 1/2": [98, 98, 114, 114, 122, 122, 132, 132, 139, 139, 140, 140, 150, 150, 152, 152, 160, 160, 170, 170, 183, 183, 189, 189, 207, 207, 222, 222, 227, 227, "…", 613, 613, 631, 631, 641, 641, 664, 664, 706, 706]}}, "density_of_states": {"bin_width_cm-1": 40, "percent_of_modes": [0, 1, 5, 8, 6, 7, 9, 10, 9, 10, 8, 6, 6, 2, 4, 5, 2, 2, 0]}, "mean_frequency_cm-1": 350, "mean_frequency_by_element_cm-1": {"Li": 369, "Al": 463, "F": 321}, "debye_temperature_of_the_mean_frequency_K": 671, "widest_gap_cm-1": 0, "zero_point_energy_meV_per_atom": 65.0, "vibrational_free_energy_meV_per_atom": {"50 K": 65, "100 K": 64, "200 K": 56, "298 K": 42, "600 K": -41, "1000 K": -206}, "vibrational_entropy_J_per_K_mol_atoms": {"50 K": 0.7, "100 K": 3.5, "200 K": 11.1, "298 K": 18.0, "600 K": 33.2, "1000 K": 45.4}, "isochoric_heat_capacity_J_per_K_mol_atoms": {"50 K": 1.9, "100 K": 6.9, "200 K": 15.3, "298 K": 19.4, "600 K": 23.3, "1000 K": 24.3}, "isochoric_specific_heat_at_298_K_J_per_g_K": 1.2, "mean_on_site_force_constant_N_per_m": {"Li": 62, "Al": 409, "F": 141}, "rms_displacement_along_one_axis_at_298_K_Å": {"Li": 0.122, "Al": 0.077, "F": 0.1}, "rms_displacement_along_one_axis_at_0_K_Å": {"Li": 0.088, "Al": 0.045, "F": 0.061}, "rms_displacement_by_axis_at_298_K_Å": {"Li": {"a": 0.118, "b": 0.129, "c": 0.119}, "Al": {"a": 0.085, "b": 0.074, "c": 0.072}, "F": {"a": 0.105, "b": 0.101, "c": 0.094}}}, "measured": ["Measured: heat capacity 20.25 J/(K·mol of atoms) (298 K).", "Measured: heat capacity 48.4 cal/(mol K) (298 K).", "Measured: standard entropy 44.9 cal/(mol K) (298 K).", "Measured: standard entropy 187.9 J/(mol K) (298 K)."], "ground_state": {"method": "r²SCAN", "program": "dft", "energy_above_hull_meV_per_atom": 0, "magnetic_order": "none"}, "notes_on_the_results": {"notes": ["The zone's boundary is listed only where a wave doubles the cell. The softest mode there has 72% of its kinetic energy on F, 16% on Al and 12% on Li, and moves the atoms mostly along c.", "The spectrum has no gap wider than 6 cm⁻¹."]}, "run_times": {"this_property": ["r²SCAN single point (40 atoms, 32 k-points): 37 s on 4 vCPUs (Intel Xeon).", "r²SCAN single point, 271 runs: from 5 s (40 atoms, 32 k-points) to 1.9 min (80 atoms, 16 k-points) on 16 vCPUs, summing to 80 min.", "r²SCAN DFPT permittivity and Born charges with their ground state (40 atoms, 45 k-points, further k-points of its own for the field's response): 13 s on 16 vCPUs (AMD EPYC).", "phonopy, phonon spectrum and thermal properties from given force constants (40 atoms): 8 s on 4 vCPUs (AMD EPYC).", "phonopy, phonon density of states from given force constants (40 atoms): 3 s on 4 vCPUs (AMD EPYC).", "phonopy, phonon dispersion from given force constants (40 atoms): 2 s on 4 vCPUs (AMD EPYC).", "Together these used 21 vCPU-hours."]}}